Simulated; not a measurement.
{"formula": "K2CdPb", "space_group": "Cmcm", "property": "Seebeck coefficient against doping and temperature", "of": {"carriers": "holes"}, "method": {"name": "Boltzmann equation at a constant relaxation time, on r²SCAN's bands with spin–orbit coupling", "program": "The DFT code and BoltzTraP2 26.3.1", "known_error": "In our tests on 18 doped crystals with gaps under 1 eV in r²SCAN, it missed 76 measured coefficients by 24 μV/K in the median, and nine in ten by under 100."}, "notes": ["BoltzTraP2 interpolated the bands from 402 k-points that symmetry leaves distinct, and misses further points near the edges by about 1 meV.", "The undoped values hang on the gap, and the coefficient above all on the assumption that electrons and holes have the same relaxation time.", "Each mass is that of one parabolic band with as many holes and the same conductivity or Seebeck coefficient. Those are of the holes alone, and count the undoped crystal's own among them.", "The values without an axis are for grains of all orientations side by side.", "While one sign of carrier conducts, the coefficient depends on how the relaxation time changes with energy, and not on its length. The second set of values has scattering in proportion to the density of states, which in doped crystals missed measurements by more, nearly always falling short, and sometimes had the wrong sign.", "Doping only moves the Fermi level in the static crystal's bands, which is crude at 10²¹ per cm³. Phonon drag and polarons are left out, and whether the crystal can be so doped or so heated isn't calculated.", "The remaining notes are on the crystal's structure and ground state.", "A measured crystal that otherwise matches it is reported with a distortion to a lower symmetry, which the calculated one lacks.", "The crystal's relaxation began in space group Ama2 with 8 atoms in the primitive cell, and ended within 0.03 Å of the higher symmetry of space group Cmcm.", "The ground state's two gaps alone don't show whether spin–orbit coupling has inverted the bands.", "Without spin–orbit coupling, the gap in r²SCAN of a compound of Pb, Bi or Po can be far wider than the real one, as it is in PbTe and Bi₂Te₃."], "caution": "Some of these results are doubtful; see the notes after them.", "values": {"net_doping_per_cm3": [1e+18, 1e+19, 1e+20, 1e+21], "seebeck_coefficient_microvolt_per_K": {"300 K": [338, 429, 242, 88], "600 K": [-79, -2, 276, 143], "900 K": [-94, -82, 54, 166]}, "seebeck_coefficient_with_scattering_by_density_of_states_microvolt_per_K": {"300 K": [-138, 338, 175, 35], "600 K": [-231, -219, 75, 115], "900 K": [-192, -191, -158, 119]}, "seebeck_coefficient_by_axis_microvolt_per_K": {"a": {"300 K": [400, 418, 233, 96], "600 K": [66, 140, 297, 142], "900 K": [80, 93, 192, 164]}, "b": {"300 K": [512, 430, 236, 65], "600 K": [196, 252, 297, 128], "900 K": [183, 193, 254, 172]}, "c": {"300 K": [175, 437, 255, 102], "600 K": [-195, -136, 244, 153], "900 K": [-186, -179, -67, 164]}}, "conductivity_over_relaxation_time_1e18_per_ohm_m_s": {"300 K": [0.049, 0.31, 3.0, 21], "600 K": [1.2, 1.1, 2.3, 17], "900 K": [4.4, 4.3, 4.1, 15]}, "conductivity_over_relaxation_time_by_axis_1e18_per_ohm_m_s": {"a": {"300 K": [0.044, 0.29, 2.7, 19], "600 K": [0.74, 0.76, 2.0, 16], "900 K": [2.2, 2.3, 2.8, 14]}, "b": {"300 K": [0.042, 0.31, 3.0, 20], "600 K": [0.54, 0.61, 2.0, 15], "900 K": [1.6, 1.7, 2.4, 13]}, "c": {"300 K": [0.061, 0.32, 3.1, 25], "600 K": [2.2, 2.0, 2.8, 22], "900 K": [9.2, 8.9, 7.1, 20]}}, "undoped_seebeck_coefficient_microvolt_per_K": {"300 K": -53, "600 K": -87, "900 K": -96}, "undoped_seebeck_coefficient_with_scattering_by_density_of_states_microvolt_per_K": {"300 K": -376, "600 K": -231, "900 K": -192}, "undoped_seebeck_coefficient_by_axis_microvolt_per_K": {"a": {"300 K": 60, "600 K": 58, "900 K": 79}, "b": {"300 K": 295, "600 K": 188, "900 K": 182}, "c": {"300 K": -237, "600 K": -201, "900 K": -187}}, "undoped_conductivity_over_relaxation_time_1e18_per_ohm_m_s": {"300 K": 0.042, "600 K": 1.2, "900 K": 4.4}, "undoped_conductivity_over_relaxation_time_by_axis_1e18_per_ohm_m_s": {"a": {"300 K": 0.033, "600 K": 0.74, "900 K": 2.2}, "b": {"300 K": 0.025, "600 K": 0.54, "900 K": 1.6}, "c": {"300 K": 0.068, "600 K": 2.2, "900 K": 9.2}}, "undoped_carriers_of_each_sign_per_cm3": {"300 K": 5.4e+17, "600 K": 1.7e+19, "900 K": 7.2e+19}, "fermi_level_below_the_valence_band_top_eV": {"300 K": [-0.12, -0.07, 0.0, 0.09], "600 K": [-0.17, -0.16, -0.08, 0.07], "900 K": [-0.2, -0.19, -0.14, 0.03]}, "conductivity_mass_in_electron_masses": {"300 K": [0.92, 0.92, 0.95, 1.3], "600 K": [1.3, 1.3, 1.3, 1.6], "900 K": [1.7, 1.7, 1.7, 1.9]}, "seebeck_mass_in_electron_masses": {"300 K": [2.9, 2.9, 3.0, 3.1], "600 K": [3.0, 3.0, 3.0, 2.9], "900 K": [2.7, 2.7, 2.7, 2.6]}, "highest_power_factor_over_relaxation_time_1e10_W_per_m_K2_s": {"300 K": 21, "600 K": 37, "900 K": 42}, "doping_at_that_power_factor_per_cm3": {"300 K": 3e+20, "600 K": 7e+20, "900 K": 1e+21}, "seebeck_coefficient_at_that_power_factor_microvolt_per_K": {"300 K": 156, "600 K": 171, "900 K": 166}, "gap_of_these_bands_eV": 0.24}, "structure": {"cell": {"a": 11.027, "b": 8.646, "c": 6.504}, "sites": [["K", "8g", 0.1736, 0.354, 0.25], ["Cd", "4a", 0, 0, 0], ["Pb", "4c", 0, 0.7285, 0.25]], "relaxed_in": "r²SCAN", "starting_structure": "a measured one from the Crystallography Open Database"}, "ground_state": {"method": "r²SCAN", "program": "dft", "energy_above_hull_meV_per_atom": 0, "magnetic_order": "none"}, "notes_on_the_results": {"notes": ["The undoped crystal's own electrons and holes change the coefficient by 10 μV/K or more up to 10¹⁸ per cm³ at 300 K, up to 10²⁰ at 600 K and up to 10²⁰ at 900 K, and the second set's often at heavier doping and lower temperature too. Those values, of which some even have their sign reversed, hang on the gap, and on giving electrons and holes the same relaxation time. r²SCAN usually makes a gap too narrow. HSE06 gives these bands a gap of 0.36 eV.", "The bands have a gap of 0.24 eV, against a gap of 0.12 eV without spin–orbit coupling.", "Within 0.3 eV of their top, the valence bands have maxima at the zone-boundary point k = (1, 0, 0) (one valley) and at a point near k = (0, 0.33, 0.3) (4 valleys, 0.01 eV lower). Here k is in the reciprocal axes of the conventional cell. Valleys with a barrier of under 15 meV between them count as one.", "The highest power factor is sought among the dopings of 10¹⁷ to 10²¹ per cm³ that give the coefficient the carriers' own sign, and leave the Fermi level within 0.5 eV of the gap. At 900 K it is still rising at one of those limits."]}, "run_times": {"this_property": ["r²SCAN+SOC single point with band energies, 4 runs (8 atoms, 72 k-points): from 8 s (bands at 6 k-points) to 80 s (bands at 215 k-points) on 16 vCPUs, summing to 2.2 min.", "BoltzTraP2, band interpolation and Boltzmann transport (8 atoms, 7 bands, 402 irreducible k-points): 11 s on 4 vCPUs (AMD EPYC).", "BoltzTraP2, band interpolation and search for valleys (8 atoms, 7 bands, 402 irreducible k-points): 9 s on 4 vCPUs (AMD EPYC).", "Together these used 37 vCPU-minutes."]}}